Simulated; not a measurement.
{"series": "A molecule breaks one of a surface atom's bonds (the etchant: H₂O; the surface: β-Si₃N₄(0001) with 6.0 OH and 6.0 NH per nm²; the site: 1; the bond: to *N (a back bond); the atom's end groups: (OH)₃; the atom's bonds to the solid: 1; the earlier steps: 2 × H₂O)", "what_changes": "the proton's relay", "about": "These values are gathered from the members' own records, and the series may have further members that aren't given here. A pair of members is compared in the methods that have both. The methods disagree on it if two put it in opposite orders, each by more than any stated margin, and it's otherwise too close to tell if one is within that margin. Signs are counted likewise. A percentage is null where the mean size is within the margin. Agreement between methods doesn't show that they're right.", "quantities": [{"quantity": "the barrier from the lowest earlier minimum on the surface to the saddle, in eV", "methods_and_checks": ["Plane-wave PAW DFT on slabs in VASP 6.6.1, with no zero-point terms. A learned potential proposed the structures, r²SCAN+rVV10 converged them, and any other method is a single point on those. Where 17 saddles from the same search were set against experiments, mostly for small molecules on silicon and metals, r²SCAN+rVV10's energy from the gas was off by 0.38 eV on average (70% of their mean size), and too low in 16. Against seven measured activation energies of eliminations from silanes, halodisilanes and germanes in the gas, r²SCAN+rVV10 with zero-point terms was off by 0.18 eV on average (8%), and missed our mark on the changes between like reactions (0.28 eV off, or about 100% of their mean size). On those molecules ωB97M-V (7%) and CCSD(T) (5%) met our marks. The highest step of one atom's removal didn't predict the measured activation energies of eight whole etches of Si and SiO₂, and missed our mark. Three of those, all by halogens or their atoms, had a stage for which no path to a stable product was found, and the other five were off by 0.8 eV on average (about 80%). These checks, and any counts of repeated searches, are from calculations in our DFT code, another code. The quickest 26 of 28 steps that were searched afresh in both codes had the same sort of outcome, though in one a search found only a part of the path. Their r²SCAN+rVV10 barriers and other energies differed by a mean 0.018 eV (under 2%), and by at most 0.05 eV but for two reaction energies (0.13 and 0.28 eV), whose searches probably found different products. The other 2 weren't compared. RPBE has no dispersion term, so can put a state that dispersion binds, as it does a large adsorbed molecule, far too high. The methods' agreement is therefore also counted without it. A value “on a cluster” is a hybrid's on the slab, corrected to the named method on a cluster that is cut from it, and so isn't independent of that hybrid's."], "members": [{"member": "H₂O", "note": "Its own record lists a doubt. It counts from a form of the surface 0.13 eV below the prepared one.", "r²SCAN+rVV10": 1.84, "CCSD(T) on a cluster": 2.2, "HSE06-D3(BJ)": 2.06, "rev-vdW-DF2": 1.79, "RPBE": 2.29, "ωB97M-V on a cluster": 2.15}, {"member": "a group of the surface", "note": "Its own record lists a doubt. It counts from a form of the surface 0.13 eV below the prepared one.", "r²SCAN+rVV10": 1.89, "HSE06-D3(BJ)": 1.94, "rev-vdW-DF2": 1.78, "RPBE": 1.87}, {"member": "none", "note": "Its own record lists a doubt. It counts from a form of the surface 0.13 eV below the prepared one.", "r²SCAN+rVV10": 2.01, "HSE06-D3(BJ)": 2.11, "rev-vdW-DF2": 1.94, "RPBE": 1.96}], "agreement": {"margin": 0.03, "all methods but CCSD(T) on a cluster and RPBE and ωB97M-V on a cluster": {"on_each_member's_sign": {"agree": 3, "disagree": 0}, "on_each_pair's_order": {"agree": 2, "disagree": 1}}, "all methods": {"on_each_member's_sign": {"agree": 3, "disagree": 0}, "on_each_pair's_order": {"agree": 1, "disagree": 2}}, "HSE06-D3(BJ) against r²SCAN+rVV10": {"on_each_member's_sign": {"agree": 3, "disagree": 0}, "on_each_pair's_order": {"agree": 2, "disagree": 1}, "mean_difference": 0.123, "mean_absolute_difference_as_percent_of_the_mean_size": 6.4, "mean_absolute_difference_in_changes_between_members_as_percent_of_their_mean_size": 100.0}, "rev-vdW-DF2 against r²SCAN+rVV10": {"on_each_member's_sign": {"agree": 3, "disagree": 0}, "on_each_pair's_order": {"agree": 2, "disagree": 0, "too_close_to_tell": 1}, "mean_difference": -0.0767, "mean_absolute_difference_as_percent_of_the_mean_size": 4.0, "mean_absolute_difference_in_changes_between_members_as_percent_of_their_mean_size": 35.3}, "RPBE against r²SCAN+rVV10": {"on_each_member's_sign": {"agree": 3, "disagree": 0}, "on_each_pair's_order": {"agree": 1, "disagree": 2}, "mean_difference": 0.127, "mean_absolute_difference_as_percent_of_the_mean_size": 9.1, "mean_absolute_difference_in_changes_between_members_as_percent_of_their_mean_size": 294.1}}}, {"quantity": "the largest rise on the whole way from the reactants to the products, any desorption included, in eV", "methods_and_checks": ["Plane-wave PAW DFT on slabs in VASP 6.6.1, with no zero-point terms. A learned potential proposed the structures, r²SCAN+rVV10 converged them, and any other method is a single point on those. Where 17 saddles from the same search were set against experiments, mostly for small molecules on silicon and metals, r²SCAN+rVV10's energy from the gas was off by 0.38 eV on average (70% of their mean size), and too low in 16. Against seven measured activation energies of eliminations from silanes, halodisilanes and germanes in the gas, r²SCAN+rVV10 with zero-point terms was off by 0.18 eV on average (8%), and missed our mark on the changes between like reactions (0.28 eV off, or about 100% of their mean size). On those molecules ωB97M-V (7%) and CCSD(T) (5%) met our marks. The highest step of one atom's removal didn't predict the measured activation energies of eight whole etches of Si and SiO₂, and missed our mark. Three of those, all by halogens or their atoms, had a stage for which no path to a stable product was found, and the other five were off by 0.8 eV on average (about 80%). These checks, and any counts of repeated searches, are from calculations in our DFT code, another code. The quickest 26 of 28 steps that were searched afresh in both codes had the same sort of outcome, though in one a search found only a part of the path. Their r²SCAN+rVV10 barriers and other energies differed by a mean 0.018 eV (under 2%), and by at most 0.05 eV but for two reaction energies (0.13 and 0.28 eV), whose searches probably found different products. The other 2 weren't compared. RPBE has no dispersion term, so can put a state that dispersion binds, as it does a large adsorbed molecule, far too high. The methods' agreement is therefore also counted without it. A value “on a cluster” is a hybrid's on the slab, corrected to the named method on a cluster that is cut from it, and so isn't independent of that hybrid's."], "members": [{"member": "H₂O", "note": "Its own record lists a doubt. It counts from a form of the surface 0.13 eV below the prepared one.", "r²SCAN+rVV10": 1.84, "CCSD(T) on a cluster": 2.2, "HSE06-D3(BJ)": 2.06, "rev-vdW-DF2": 1.79, "RPBE": 2.29, "ωB97M-V on a cluster": 2.15}, {"member": "a group of the surface", "note": "Its own record lists a doubt. It counts from a form of the surface 0.13 eV below the prepared one.", "r²SCAN+rVV10": 1.89, "HSE06-D3(BJ)": 1.94, "rev-vdW-DF2": 1.78, "RPBE": 1.87}, {"member": "none", "note": "Its own record lists a doubt. It counts from a form of the surface 0.13 eV below the prepared one.", "r²SCAN+rVV10": 2.01, "HSE06-D3(BJ)": 2.11, "rev-vdW-DF2": 1.94, "RPBE": 1.96}], "agreement": {"margin": 0.03, "all methods but CCSD(T) on a cluster and RPBE and ωB97M-V on a cluster": {"on_each_member's_sign": {"agree": 3, "disagree": 0}, "on_each_pair's_order": {"agree": 2, "disagree": 1}}, "all methods": {"on_each_member's_sign": {"agree": 3, "disagree": 0}, "on_each_pair's_order": {"agree": 1, "disagree": 2}}, "HSE06-D3(BJ) against r²SCAN+rVV10": {"on_each_member's_sign": {"agree": 3, "disagree": 0}, "on_each_pair's_order": {"agree": 2, "disagree": 1}, "mean_difference": 0.123, "mean_absolute_difference_as_percent_of_the_mean_size": 6.4, "mean_absolute_difference_in_changes_between_members_as_percent_of_their_mean_size": 100.0}, "rev-vdW-DF2 against r²SCAN+rVV10": {"on_each_member's_sign": {"agree": 3, "disagree": 0}, "on_each_pair's_order": {"agree": 2, "disagree": 0, "too_close_to_tell": 1}, "mean_difference": -0.0767, "mean_absolute_difference_as_percent_of_the_mean_size": 4.0, "mean_absolute_difference_in_changes_between_members_as_percent_of_their_mean_size": 35.3}, "RPBE against r²SCAN+rVV10": {"on_each_member's_sign": {"agree": 3, "disagree": 0}, "on_each_pair's_order": {"agree": 1, "disagree": 2}, "mean_difference": 0.127, "mean_absolute_difference_as_percent_of_the_mean_size": 9.1, "mean_absolute_difference_in_changes_between_members_as_percent_of_their_mean_size": 294.1}}}, {"quantity": "the saddle's energy from the gas, in eV"}, {"quantity": "the adsorption energy, in eV", "methods_and_checks": ["Plane-wave PAW DFT on slabs in VASP 6.6.1, with no zero-point terms. A learned potential proposed the structures, r²SCAN+rVV10 converged them, and any other method is a single point on those. Where 17 saddles from the same search were set against experiments, mostly for small molecules on silicon and metals, r²SCAN+rVV10's energy from the gas was off by 0.38 eV on average (70% of their mean size), and too low in 16. Against seven measured activation energies of eliminations from silanes, halodisilanes and germanes in the gas, r²SCAN+rVV10 with zero-point terms was off by 0.18 eV on average (8%), and missed our mark on the changes between like reactions (0.28 eV off, or about 100% of their mean size). On those molecules ωB97M-V (7%) and CCSD(T) (5%) met our marks. The highest step of one atom's removal didn't predict the measured activation energies of eight whole etches of Si and SiO₂, and missed our mark. Three of those, all by halogens or their atoms, had a stage for which no path to a stable product was found, and the other five were off by 0.8 eV on average (about 80%). These checks, and any counts of repeated searches, are from calculations in our DFT code, another code. The quickest 26 of 28 steps that were searched afresh in both codes had the same sort of outcome, though in one a search found only a part of the path. Their r²SCAN+rVV10 barriers and other energies differed by a mean 0.018 eV (under 2%), and by at most 0.05 eV but for two reaction energies (0.13 and 0.28 eV), whose searches probably found different products. The other 2 weren't compared. RPBE has no dispersion term, so can put a state that dispersion binds, as it does a large adsorbed molecule, far too high. The methods' agreement is therefore also counted without it. A value “on a cluster” is a hybrid's on the slab, corrected to the named method on a cluster that is cut from it, and so isn't independent of that hybrid's."], "members": [{"member": "H₂O", "note": "Its own record lists a doubt. It counts from a form of the surface 0.13 eV below the prepared one.", "r²SCAN+rVV10": -1.24, "CCSD(T) on a cluster": -1.07, "HSE06-D3(BJ)": -1.12, "rev-vdW-DF2": -1.14, "RPBE": -0.54, "ωB97M-V on a cluster": -1.1}, {"member": "a group of the surface", "note": "Its own record lists a doubt. It counts from a form of the surface 0.13 eV below the prepared one.", "r²SCAN+rVV10": -0.84, "HSE06-D3(BJ)": -0.76, "rev-vdW-DF2": -0.76, "RPBE": -0.26}, {"member": "none", "note": "Its own record lists a doubt. It counts from a form of the surface 0.13 eV below the prepared one.", "r²SCAN+rVV10": -0.84, "HSE06-D3(BJ)": -0.76, "rev-vdW-DF2": -0.76, "RPBE": -0.26}], "agreement": {"margin": 0.03, "all methods but CCSD(T) on a cluster and RPBE and ωB97M-V on a cluster": {"on_each_member's_sign": {"agree": 3, "disagree": 0}, "on_each_pair's_order": {"agree": 2, "disagree": 0, "too_close_to_tell": 1}}, "all methods": {"on_each_member's_sign": {"agree": 3, "disagree": 0}, "on_each_pair's_order": {"agree": 2, "disagree": 0, "too_close_to_tell": 1}}, "HSE06-D3(BJ) against r²SCAN+rVV10": {"on_each_member's_sign": {"agree": 3, "disagree": 0}, "on_each_pair's_order": {"agree": 2, "disagree": 0, "too_close_to_tell": 1}, "mean_difference": 0.0933, "mean_absolute_difference_as_percent_of_the_mean_size": 9.6, "mean_absolute_difference_in_changes_between_members_as_percent_of_their_mean_size": 10.0}, "rev-vdW-DF2 against r²SCAN+rVV10": {"on_each_member's_sign": {"agree": 3, "disagree": 0}, "on_each_pair's_order": {"agree": 2, "disagree": 0, "too_close_to_tell": 1}, "mean_difference": 0.0867, "mean_absolute_difference_as_percent_of_the_mean_size": 8.9, "mean_absolute_difference_in_changes_between_members_as_percent_of_their_mean_size": 5.0}, "RPBE against r²SCAN+rVV10": {"on_each_member's_sign": {"agree": 3, "disagree": 0}, "on_each_pair's_order": {"agree": 2, "disagree": 0, "too_close_to_tell": 1}, "mean_difference": 0.62, "mean_absolute_difference_as_percent_of_the_mean_size": 63.7, "mean_absolute_difference_in_changes_between_members_as_percent_of_their_mean_size": 30.0}}}, {"quantity": "the reaction energy, in eV", "methods_and_checks": ["Plane-wave PAW DFT on slabs in VASP 6.6.1, with no zero-point terms. A learned potential proposed the structures, r²SCAN+rVV10 converged them, and any other method is a single point on those. Where 17 saddles from the same search were set against experiments, mostly for small molecules on silicon and metals, r²SCAN+rVV10's energy from the gas was off by 0.38 eV on average (70% of their mean size), and too low in 16. Against seven measured activation energies of eliminations from silanes, halodisilanes and germanes in the gas, r²SCAN+rVV10 with zero-point terms was off by 0.18 eV on average (8%), and missed our mark on the changes between like reactions (0.28 eV off, or about 100% of their mean size). On those molecules ωB97M-V (7%) and CCSD(T) (5%) met our marks. The highest step of one atom's removal didn't predict the measured activation energies of eight whole etches of Si and SiO₂, and missed our mark. Three of those, all by halogens or their atoms, had a stage for which no path to a stable product was found, and the other five were off by 0.8 eV on average (about 80%). These checks, and any counts of repeated searches, are from calculations in our DFT code, another code. The quickest 26 of 28 steps that were searched afresh in both codes had the same sort of outcome, though in one a search found only a part of the path. Their r²SCAN+rVV10 barriers and other energies differed by a mean 0.018 eV (under 2%), and by at most 0.05 eV but for two reaction energies (0.13 and 0.28 eV), whose searches probably found different products. The other 2 weren't compared. RPBE has no dispersion term, so can put a state that dispersion binds, as it does a large adsorbed molecule, far too high. The methods' agreement is therefore also counted without it. A value “on a cluster” is a hybrid's on the slab, corrected to the named method on a cluster that is cut from it, and so isn't independent of that hybrid's. A relay comes back unchanged, so it can't change this energy. Any differences here only show which forms of the surface and the product each case's search found."], "members": [{"member": "H₂O", "note": "Its own record lists a doubt. It counts from a form of the surface 0.13 eV below the prepared one.", "r²SCAN+rVV10": -0.04, "CCSD(T) on a cluster": 0.01, "HSE06-D3(BJ)": 0.04, "rev-vdW-DF2": -0.03, "RPBE": -0.74, "ωB97M-V on a cluster": 0.0}, {"member": "a group of the surface", "note": "Its own record lists a doubt. It counts from a form of the surface 0.13 eV below the prepared one. It's to the lowest product found. The path's own is +0.27 eV in r²SCAN+rVV10.", "r²SCAN+rVV10": -0.04, "HSE06-D3(BJ)": 0.04, "rev-vdW-DF2": -0.02, "RPBE": -0.74}, {"member": "none", "note": "Its own record lists a doubt. It counts from a form of the surface 0.13 eV below the prepared one.", "r²SCAN+rVV10": -0.04, "CCSD(T) on a cluster": 0.01, "HSE06-D3(BJ)": 0.04, "rev-vdW-DF2": -0.02, "RPBE": -0.74, "ωB97M-V on a cluster": 0.0}], "agreement": {"margin": 0.03, "all methods but CCSD(T) on a cluster and RPBE and ωB97M-V on a cluster": {"on_each_member's_sign": {"agree": 0, "disagree": 3}, "on_each_pair's_order": {"agree": 0, "disagree": 0, "too_close_to_tell": 3}}, "all methods": {"on_each_member's_sign": {"agree": 0, "disagree": 3}, "on_each_pair's_order": {"agree": 0, "disagree": 0, "too_close_to_tell": 3}}, "HSE06-D3(BJ) against r²SCAN+rVV10": {"on_each_member's_sign": {"agree": 0, "disagree": 3}, "on_each_pair's_order": {"agree": 0, "disagree": 0, "too_close_to_tell": 3}, "mean_difference": 0.08, "mean_absolute_difference_as_percent_of_the_mean_size": 200.0, "mean_absolute_difference_in_changes_between_members_as_percent_of_their_mean_size": null}, "rev-vdW-DF2 against r²SCAN+rVV10": {"on_each_member's_sign": {"agree": 0, "disagree": 0, "too_close_to_tell": 3}, "on_each_pair's_order": {"agree": 0, "disagree": 0, "too_close_to_tell": 3}, "mean_difference": 0.0167, "mean_absolute_difference_as_percent_of_the_mean_size": 41.7, "mean_absolute_difference_in_changes_between_members_as_percent_of_their_mean_size": null}, "RPBE against r²SCAN+rVV10": {"on_each_member's_sign": {"agree": 3, "disagree": 0}, "on_each_pair's_order": {"agree": 0, "disagree": 0, "too_close_to_tell": 3}, "mean_difference": -0.7, "mean_absolute_difference_as_percent_of_the_mean_size": 1750.0, "mean_absolute_difference_in_changes_between_members_as_percent_of_their_mean_size": null}, "CCSD(T) on a cluster against r²SCAN+rVV10": {"on_each_member's_sign": {"agree": 0, "disagree": 0, "too_close_to_tell": 2}, "on_each_pair's_order": {"agree": 0, "disagree": 0, "too_close_to_tell": 1}, "mean_difference": 0.05, "mean_absolute_difference_as_percent_of_the_mean_size": 125.0, "mean_absolute_difference_in_changes_between_members_as_percent_of_their_mean_size": null}, "ωB97M-V on a cluster against r²SCAN+rVV10": {"on_each_member's_sign": {"agree": 0, "disagree": 0, "too_close_to_tell": 2}, "on_each_pair's_order": {"agree": 0, "disagree": 0, "too_close_to_tell": 1}, "mean_difference": 0.04, "mean_absolute_difference_as_percent_of_the_mean_size": 100.0, "mean_absolute_difference_in_changes_between_members_as_percent_of_their_mean_size": null}}}]}